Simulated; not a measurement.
{"formula": "C13H11N3O2", "space_group": "P-1", "property": "electric field gradients and quadrupole couplings", "method": {"name": "r²SCAN+rVV10", "program": "dft", "known_error": "In our tests on 74 crystals, 83 quadrupole couplings of various elements lay typically 10% from the measured ones, and within 25% four times in five, though small ones can be far off."}, "notes": ["The gradients are for atoms at rest. Vzz is the tensor's principal value of largest size. A coupling is the size of eQVzz/h, for the isotope's tabulated quadrupole moment Q (Stone, IAEA, INDC(NDS)-0833, 2021). A site's number counts its element's sites in the structure's order.", "Our tests had no ²H, and no ¹⁴N in a molecule. Where water or a CH₃, NH₃ or NH₄ group turns, a measured coupling is an average, and can be far smaller.", "The remaining notes are on the crystal's structure and ground state.", "In a crystal of molecules, the gap in r²SCAN+rVV10 was typically 35 to 45% narrower than by G₀W₀ in our tests."], "caution": "Some of these results are doubtful; see the notes after them.", "values": {"sites": {"C1": {"Vzz_1e21_V_per_m2": 4.46, "asymmetry": 0.07}, "C2": {"Vzz_1e21_V_per_m2": 2.86, "asymmetry": 0.32}, "C3": {"Vzz_1e21_V_per_m2": -1.31, "asymmetry": 0.53}, "C4": {"Vzz_1e21_V_per_m2": 2.2, "asymmetry": 0.17}, "C5": {"Vzz_1e21_V_per_m2": 2.75, "asymmetry": 0.58}, "C6": {"Vzz_1e21_V_per_m2": -3.14, "asymmetry": 0.92}, "C7": {"Vzz_1e21_V_per_m2": 3.62, "asymmetry": 0.22}, "C8": {"Vzz_1e21_V_per_m2": -1.67, "asymmetry": 0.39}, "C9": {"Vzz_1e21_V_per_m2": -3.79, "asymmetry": 0.04}, "C10": {"Vzz_1e21_V_per_m2": 0.73, "asymmetry": 0.51}, "C11": {"Vzz_1e21_V_per_m2": 4.94, "asymmetry": 0.12}, "C12": {"Vzz_1e21_V_per_m2": 2.54, "asymmetry": 0.16}, "C13": {"Vzz_1e21_V_per_m2": 3.8, "asymmetry": 0.23}, "H1": {"Vzz_1e21_V_per_m2": 2.8, "asymmetry": 0.04, "isotope": "2H", "quadrupole_coupling_size_MHz": 0.194, "highest_NQR_line_MHz": 0.147}, "H2": {"Vzz_1e21_V_per_m2": 3.23, "asymmetry": 0.18, "isotope": "2H", "quadrupole_coupling_size_MHz": 0.223, "highest_NQR_line_MHz": 0.177}, "H3": {"Vzz_1e21_V_per_m2": 2.73, "asymmetry": 0.04, "isotope": "2H", "quadrupole_coupling_size_MHz": 0.189, "highest_NQR_line_MHz": 0.143}, "H4": {"Vzz_1e21_V_per_m2": 3.43, "asymmetry": 0.15, "isotope": "2H", "quadrupole_coupling_size_MHz": 0.237, "highest_NQR_line_MHz": 0.187}, "H5": {"Vzz_1e21_V_per_m2": 2.85, "asymmetry": 0.06, "isotope": "2H", "quadrupole_coupling_size_MHz": 0.197, "highest_NQR_line_MHz": 0.15}, "H6": {"Vzz_1e21_V_per_m2": 2.64, "asymmetry": 0.08, "isotope": "2H", "quadrupole_coupling_size_MHz": 0.183, "highest_NQR_line_MHz": 0.141}, "H7": {"Vzz_1e21_V_per_m2": 2.77, "asymmetry": 0.04, "isotope": "2H", "quadrupole_coupling_size_MHz": 0.192, "highest_NQR_line_MHz": 0.146}, "H8": {"Vzz_1e21_V_per_m2": 2.86, "asymmetry": 0.04, "isotope": "2H", "quadrupole_coupling_size_MHz": 0.198, "highest_NQR_line_MHz": 0.15}, "H9": {"Vzz_1e21_V_per_m2": 2.92, "asymmetry": 0.05, "isotope": "2H", "quadrupole_coupling_size_MHz": 0.202, "highest_NQR_line_MHz": 0.154}, "H10": {"Vzz_1e21_V_per_m2": 2.81, "asymmetry": 0.05, "isotope": "2H", "quadrupole_coupling_size_MHz": 0.195, "highest_NQR_line_MHz": 0.148}, "H11": {"Vzz_1e21_V_per_m2": 2.64, "asymmetry": 0.07, "isotope": "2H", "quadrupole_coupling_size_MHz": 0.183, "highest_NQR_line_MHz": 0.14}, "O1": {"Vzz_1e21_V_per_m2": 15.6, "asymmetry": 0.34, "isotope": "17O", "quadrupole_coupling_size_MHz": 9.67, "highest_NQR_line_MHz": 2.84}, "O2": {"Vzz_1e21_V_per_m2": -14.6, "asymmetry": 0.1, "isotope": "17O", "quadrupole_coupling_size_MHz": 9.02, "highest_NQR_line_MHz": 2.7}, "N1": {"Vzz_1e21_V_per_m2": -7.02, "asymmetry": 0.47, "Vzz_axis": "at 60° to its shortest bond (to C)", "isotope": "14N", "quadrupole_coupling_size_MHz": 3.47, "highest_NQR_line_MHz": 3.01}, "N2": {"Vzz_1e21_V_per_m2": -6.67, "asymmetry": 0.39, "Vzz_axis": "at 84° to the line to its nearest atom, an H", "isotope": "14N", "quadrupole_coupling_size_MHz": 3.3, "highest_NQR_line_MHz": 2.79}, "N3": {"Vzz_1e21_V_per_m2": -7.7, "asymmetry": 0.16, "Vzz_axis": "towards a neighbouring C", "isotope": "14N", "quadrupole_coupling_size_MHz": 3.8, "highest_NQR_line_MHz": 3.01}}}, "structure": {"cell": {"a": 7.524, "b": 8.512, "c": 9.322, "alpha": 67.9, "beta": 76.64, "gamma": 86.52}, "sites": [["C", "2i", 0.0385, 0.0652, 0.2028], ["C", "2i", 0.0494, 0.219, 0.6089], ["C", "2i", 0.0713, 0.0378, 0.6574], ["C", "2i", 0.1603, 0.996, 0.1049], ["C", "2i", 0.1631, 0.816, 0.1569], ["C", "2i", 0.2096, 0.9626, 0.5635], ["C", "2i", 0.2694, 0.0988, 0.9581], ["C", "2i", 0.2769, 0.7467, 0.0514], ["C", "2i", 0.2778, 0.569, 0.0908], ["C", "2i", 0.3385, 0.5242, 0.6823], ["C", "2i", 0.3473, 0.7035, 0.5634], ["C", "2i", 0.38, 0.0278, 0.8602], ["C", "2i", 0.3837, 0.8515, 0.907], ["H", "2i", 0.0308, 0.2017, 0.1656], ["H", "2i", 0.1123, 0.449, 0.4246], ["H", "2i", 0.2018, 0.4681, 0.7118], ["H", "2i", 0.217, 0.2742, 0.3914], ["H", "2i", 0.2642, 0.2351, 0.9254], ["H", "2i", 0.3105, 0.7105, 0.4543], ["H", "2i", 0.3726, 0.5214, 0.7908], ["H", "2i", 0.4358, 0.447, 0.6333], ["H", "2i", 0.4656, 0.1052, 0.7476], ["H", "2i", 0.4721, 0.7952, 0.8312], ["H", "2i", 0.481, 0.7654, 0.5333], ["O", "2i", 0.2136, 0.7947, 0.6382], ["O", "2i", 0.3107, 0.0404, 0.4353], ["N", "2i", 0.0642, 0.7125, 0.2985], ["N", "2i", 0.1447, 0.3247, 0.4686], ["N", "2i", 0.2794, 0.4245, 0.1183]], "relaxed_in": "r²SCAN+rVV10", "starting_structure": "a measured one from the Crystallography Open Database"}, "ground_state": {"method": "r²SCAN+rVV10", "program": "dft", "energy_above_hull_meV_per_atom": 202, "magnetic_order": "none"}, "notes_on_the_results": {"notes": ["By Löwdin's projections, N1's p orbital along the axis of Vzz holds 1.58 electrons, and the two across it 1.21 each on average; N2's p orbital along the axis of Vzz holds 1.64 electrons, and the two across it 1.29 each on average; N3's p orbital along the axis of Vzz holds 1.49 electrons, and the two across it 1.13 each on average. These counts move charge from anions to cations, so they compare only between sites with like neighbours, and to about 0.03 electron. In our tests such counts followed large changes of a gradient, but not always those of about 10%.", "Where the asymmetry is near 1, Vzz's sign and axis say little.", "The remaining notes are on the crystal's structure and ground state.", "Its volume ends 7% smaller than in the measured structure from which it began. The calculation leaves out thermal and zero-point expansion."]}, "run_times": {"this_property": ["r²SCAN+rVV10 single point with electric field gradients (58 atoms, 80 k-points): 15 s on 16 vCPUs (AMD EPYC).", "r²SCAN+rVV10 single point (58 atoms, 80 k-points): 32 s on 16 vCPUs (AMD EPYC).", "Together these used 13 vCPU-minutes."]}}